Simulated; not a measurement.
{"formula": "V8W3Al", "space_group": "R3m", "property": "relaxed structure and formation energy", "method": {"name": "r²SCAN", "program": "dft", "known_error": "On alloys and other crystals with few anions or none in our tests, it missed measured formation enthalpies by 0.05 eV per atom and volumes by 1.5% on average. Its competing phases and elements may have used any of our builds. Put on one zero, their energies agreed within 0.13 meV per atom in nine of ten, but about one magnetic run in fifty ended in another state."}, "notes": ["A learned potential took the relaxation's first steps, and DFT finished it. No distortion of lower symmetry was looked for, except any that an order of spins or orbitals brings, so the crystal may be unstable against one.", "The values with spin–orbit coupling rest on a further run, with no atom moved. All the others leave it out.", "The hull is built from a list of measured and predicted phases of these elements, in the same method. Most of those were relaxed by a learned potential and then loosely by DFT, which in a few left the potential's cell as it was.", "In our tests the cohesive energies of 22 transition metals missed by 0.4 eV per atom on average, and a compound carries its elements' errors in proportion.", "The states at the Fermi level are averaged over about 0.1 eV.", "A label such as V1 counts that element's sites, in the structure's order.", "The formation energy is relative to bcc V, bcc W and fcc Al.", "Our list of phases has no other structure of this formula, so none was compared."], "structure": {"cell": {"a": 4.897, "c": 24.251}, "sites": [["V", "3a", 0, 0, 0], ["V", "3a", 0, 0, 0.4979], ["V", "9b", 0.1664, 0.8336, 0.0821], ["V", "9b", 0.1667, 0.8333, 0.5813], ["W", "3a", 0, 0, 0.1857], ["W", "3a", 0, 0, 0.687], ["W", "3a", 0, 0, 0.8114], ["Al", "3a", 0, 0, 0.3113]], "relaxed_in": "r²SCAN", "before_relaxation": {"source": "a calculated one from the Alexandria database", "space_group": "R3m", "cell": {"a": 4.924, "c": 24.407}, "sites": [["V", "3a", 0, 0, 0], ["V", "3a", 0, 0, 0.4981], ["V", "9b", 0.1665, 0.8335, 0.0823], ["V", "9b", 0.1668, 0.8332, 0.5815], ["W", "3a", 0, 0, 0.1857], ["W", "3a", 0, 0, 0.6871], ["W", "3a", 0, 0, 0.8115], ["Al", "3a", 0, 0, 0.3116]]}}, "values": {"formation_energy_eV_per_atom": -0.038, "energy_above_hull_meV_per_atom": 99, "cohesive_energy_eV_per_atom": 5.44, "band_gap_eV": 0.0, "states_at_fermi_level_per_eV_per_atom": 0.93, "unenhanced_sommerfeld_coefficient_mJ_per_K2_per_mol_of_atoms": 2.2, "density_g_per_cm3": 9.75, "volume_Å3_per_atom": 13.99, "magnetic_order": "none", "formation_energy_with_spin_orbit_eV_per_atom": -0.03, "band_gap_with_spin_orbit_eV": 0.0, "states_at_fermi_level_with_spin_orbit_per_eV_per_atom": 0.91, "dimensions_of_bonding": 3, "is_polar": true, "nearest_neighbours_Å": {"V–V": 2.44, "V–W": 2.87, "V–Al": 2.88}, "neighbours": {"V1": "6 V (3 at 2.44 and 3 at 2.51 Å), 3 W at 2.87 Å and 3 Al at 2.88 Å [icosahedron]", "V2": "6 V (3 at 2.45 and 3 at 2.47 Å) and 6 W at 2.87 Å [icosahedron]", "V3": "6 V (1 at 2.44 and 5 at 2.45 Å), 5 W (2 at 2.87 and 3 at 2.88 Å) and 1 Al at 2.90 Å [icosahedron]", "V4": "6 V (4 at 2.45, 1 at 2.47 and 1 at 2.51 Å), 4 W (3 at 2.88 and 1 at 2.93 Å) and 2 Al at 2.89 Å [icosahedron]", "W1": "12 V (3 at 2.87 and 9 at 2.88 Å), 3 W at 3.00 Å and 1 Al at 3.05 Å", "W2": "12 V (9 at 2.87 and 3 at 2.93 Å), 3 Al at 3.01 Å and 1 W at 3.02 Å", "W3": "12 V (3 at 2.87 and 9 at 2.88 Å) and 4 W (3 at 3.00 and 1 at 3.02 Å)", "Al": "12 V (3 at 2.88, 6 at 2.89 and 3 at 2.90 Å) and 4 W (3 at 3.01 and 1 at 3.05 Å)"}, "lowest_mixture_of_other_formulas": [{"formula": "V2W", "space_group": "P-3m1", "share_of_atoms": 0.5, "formation_energy_eV_per_atom": -0.06, "structure_is_from": "Alexandria"}, {"formula": "V3Al", "space_group": "Fm-3m", "share_of_atoms": 0.333, "formation_energy_eV_per_atom": -0.278, "structure_is_from": "our own calculations"}, {"formula": "VW", "space_group": "Imma", "share_of_atoms": 0.167, "formation_energy_eV_per_atom": -0.083, "structure_is_from": "OQMD"}], "energy_above_that_mixture_meV_per_atom": 99}, "notes_on_the_results": {"notes": ["No lower state came from starting with parallel or opposed spins."]}, "run_times": {"relaxation_and_ground_state": ["The learned potential PET-OMat, first guess at the structure, which DFT may not use (12 atoms): 8 s on 4 vCPUs (AMD EPYC).", "r²SCAN single point, 12 runs (12 atoms): from 11 s (196 k-points, light settings) to 36 s (196 k-points, spin-polarised, light settings) on 4 vCPUs, summing to 5.2 min.", "r²SCAN single point, 5 runs (spin-polarised, light settings): from 19 s (12 atoms, 196 k-points) to 46 s (24 atoms, 128 k-points) on 16 vCPUs (AMD EPYC), summing to 2.5 min.", "r²SCAN relaxation (12 atoms, 256 k-points, 5 steps): 14 s on 16 vCPUs (AMD EPYC).", "r²SCAN single point with band energies (12 atoms, 256 k-points, bands at 150 k-points): 14 s on 16 vCPUs (AMD EPYC).", "r²SCAN single point with density of states (12 atoms, 108 k-points, 864-point k-mesh for the density of states): 36 s on 4 vCPUs (Intel Xeon).", "r²SCAN+SOC single point with density of states (12 atoms, 108 k-points, 864-point k-mesh for the density of states): 28 s on 16 vCPUs (AMD EPYC).", "Together these used 78 vCPU-minutes."]}}